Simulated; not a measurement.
{"material": "amorphous SiO₂/largely crystalline HfO₂ with an oxide layer of Tl", "family": "dipole layers between amorphous silica and largely crystalline hafnia", "design": {"dopant": "Tl", "codopant": null, "share": 50}, "added_cations_1e14_per_cm2": {"Tl": 7.26}, "method": "Learned potentials made this structure. NEP89 quenched the two films, and PET-MAD relaxed them, and then, with every mass set to 25 u, melted the middle of the stack at 5000 K, held it at 3200 K for 4.5 ps, cooled it to 1400 K in 9 ps and then to 100 K, and relaxed it. r²SCAN at 500 eV (PAW, Γ point, dipole correction) then relaxed it for up to 12 steps, towards 0.12 eV/Å. Atoms tagged 0 stayed where the potentials put them, and those tagged 2 moved as one body. The undoped stacks' and crystalline oxides' values were calculated beforehand in the DFT code, with the same PAW files. A threshold shift is the vacuum step of a blank, which is the same stack with a layer of HfO₂, less this stack's.", "check_against_measurements": "This method missed its check: for six elements, differences between mean shifts were 0.32 V off, where 0.25 was allowed and predicting no change gives 0.44. That supports a large change's direction, and not its size. The other quantities are unchecked. No measured shift was compared for Tl.", "limits": "There is no silicon channel, gate metal or fixed charge, and the layer was put at the interface by hand. The potentials have no explicit long-range electrostatics. PET-MAD's energies favour large dipoles more than r²SCAN's do, so it probably exaggerates differences between layers. The slab's free faces can set its gap. The melt's height is fixed by an assumed volume for each oxide, which the added thickness mostly repeats.", "note": "This is one small glass. Its step scatters from glass to glass by 0.6 to 1.2 V, depending on the layer, so only the mean of many is a prediction. A state's shares are as the DFT code divides it among the atoms, and another division would give other shares.", "zero_of_the_shifts": "The blank only adds HfO₂ to HfO₂, which should shift nothing, yet its vacuum step lies 0.26 ± 0.05 V from that of the stack with no layer, for an unknown cause. So the zero of these shifts is unsure by about that much, and those from the blank were mostly more negative than the measured ones.", "threshold_shift_of_all_cells_V": {"mean": -1.111, "standard_error": 0.082, "cells": 122, "mean_from_the_stack_with_no_layer": -0.859}, "r2SCAN": {"vacuum_step_hafnia_less_silica_eV": -0.792, "slab_gap_eV": 2.681, "highest_filled_state_shares": {"O": 0.51, "Si": 0.01, "Hf": 0.03, "Tl": 0.45}, "lowest_empty_state_shares": {"O": 0.32, "Si": 0.01, "Hf": 0.1, "Tl": 0.57}, "threshold_shift_V": -0.206, "largest_force_left_eV_per_angstrom": 0.389, "dopants": {"Tl": {"effective_coordination_number": 2.26, "oxygen_bond_angstrom": 2.442, "share_of_its_oxygens_on_Si": 0.23, "share_of_its_oxygens_on_Hf": 0.77}}, "Si_O_Si_bridges": 48, "oxygens_on_one_Si": 1, "O_O_bonds": 0}, "structure_from_the_learned_potentials": {"cell_angstrom": [10.5, 10.5, 29.0], "elements": "O O Si Si Si Si O Si O O O Si O O O O O O O O Si Si Si Si O O O O O O O Si O O O O O O Si O Si O O O Si Si Si Si O O Si Si Si O O O Si O O O O O O Si Si Si O O O O O O Hf O O O Hf O Hf O O Hf Hf O Hf O O O O Hf O Hf Hf O O O O O O O O O O O O O O O O Hf O O Hf Hf O Hf O O O O Hf Hf Hf O Hf Hf Hf Hf O O O O O O Hf O O O O Hf Hf O O Hf Tl O Tl Tl Tl Tl O Tl O Tl Tl O", "tags": "010000111110011101010010010000100010011011011011111011111011000100110000112111222221222122211122112221212111111212222112121212211211222112112121111111111111", "positions_angstrom": [[1.488, 1.186, 6.868], [3.61, 1.492, 9.733], [5.208, 3.607, 6.212], [2.001, 6.512, 8.433], [0.108, 1.765, 7.562], [2.524, 10.424, 6.642], [10.149, 5.508, 11.994], [8.088, 1.363, 11.679], [3.145, 3.195, 11.586], [3.902, 0.579, 12.169], [5.353, 4.434, 12.202], [10.142, 4.735, 7.862], [2.964, 9.984, 8.161], [9.877, 10.11, 10.158], [4.718, 9.613, 10.127], [8.102, 0.176, 12.778], [0.076, 7.246, 5.068], [5.853, 9.324, 12.525], [6.92, 10.474, 6.081], [7.661, 8.831, 10.97], [5.449, 0.636, 6.414], [6.545, 5.991, 6.354], [3.943, 4.618, 11.394], [3.738, 6.014, 6.077], [5.057, 3.62, 7.828], [6.533, 3.722, 9.86], [7.717, 6.801, 5.598], [5.443, 2.107, 5.735], [2.614, 6.814, 5.244], [1.752, 9.341, 5.71], [2.288, 7.167, 9.873], [5.653, 4.68, 8.892], [9.348, 0.839, 7.053], [1.266, 7.563, 7.437], [7.259, 8.79, 14.324], [9.539, 5.99, 7.042], [3.376, 6.123, 7.662], [3.477, 8.394, 12.015], [9.173, 5.438, 10.625], [9.103, 8.836, 6.183], [4.526, 9.6, 11.74], [0.311, 1.832, 9.146], [10.342, 3.314, 7.082], [9.033, 8.015, 12.83], [6.722, 3.99, 11.442], [9.23, 7.217, 5.998], [3.034, 1.605, 11.235], [7.537, 9.064, 12.688], [4.419, 5.113, 9.904], [9.279, 4.546, 9.277], [0.099, 1.033, 10.525], [4.172, 0.146, 9.04], [2.481, 7.257, 11.476], [7.221, 2.636, 12.178], [9.515, 7.024, 10.319], [1.068, 7.692, 12.148], [10.051, 7.207, 11.889], [7.96, 9.428, 8.278], [1.519, 1.016, 11.3], [7.592, 0.799, 10.233], [6.523, 4.466, 5.786], [3.907, 4.44, 5.649], [3.986, 0.092, 5.895], [8.243, 9.817, 9.852], [1.427, 7.761, 5.82], [8.323, 10.082, 6.851], [7.762, 5.215, 11.41], [3.009, 5.796, 11.997], [5.176, 6.732, 5.887], [1.083, 5.178, 8.473], [6.45, 5.825, 8.004], [5.37, 0.556, 8.034], [7.542, 1.776, 19.758], [5.726, 2.781, 19.832], [7.539, 4.189, 22.109], [0.07, 8.373, 18.773], [5.864, 9.466, 18.82], [9.307, 5.846, 20.134], [7.54, 7.97, 23.488], [0.544, 6.723, 21.907], [4.04, 4.195, 22.119], [5.79, 5.306, 22.392], [4.038, 7.973, 23.494], [7.727, 8.354, 18.588], [5.79, 0.062, 22.401], [0.54, 4.194, 22.118], [9.289, 1.424, 23.881], [3.816, 2.881, 18.117], [2.288, 1.429, 23.888], [4.039, 2.725, 23.512], [5.79, 1.426, 23.878], [0.674, 6.812, 19.792], [7.425, 6.743, 19.778], [2.299, 2.83, 20.178], [2.29, 9.121, 23.925], [2.289, 3.874, 23.932], [7.362, 0.35, 18.284], [0.616, 0.378, 18.206], [9.286, 3.869, 23.93], [0.542, 9.448, 22.108], [4.032, 1.476, 21.925], [5.794, 8.054, 20.246], [2.288, 6.679, 23.872], [4.053, 0.098, 18.355], [7.538, 1.471, 21.923], [0.651, 3.097, 18.213], [0.748, 5.617, 18.192], [5.785, 5.507, 20.189], [7.462, 5.527, 18.184], [5.787, 4.175, 18.259], [4.609, 8.064, 18.034], [4.028, 6.724, 21.908], [9.226, 9.79, 18.298], [0.541, 7.971, 23.493], [5.792, 9.117, 23.92], [2.29, 0.067, 22.406], [7.54, 9.444, 22.102], [2.064, 8.916, 16.583], [9.233, 9.856, 16.33], [4.038, 9.448, 22.109], [2.224, 9.56, 18.445], [0.539, 2.724, 23.513], [3.997, 1.611, 19.778], [9.291, 6.674, 23.86], [0.531, 1.723, 19.786], [9.29, 5.305, 22.392], [2.289, 5.311, 22.397], [4.146, 6.862, 19.701], [5.752, 0.317, 20.323], [5.793, 3.871, 23.931], [9.392, 4.195, 16.275], [2.248, 0.309, 20.249], [5.788, 6.677, 23.859], [0.541, 1.476, 21.926], [7.539, 2.722, 23.509], [2.33, 5.534, 20.284], [9.281, 0.329, 20.176], [9.288, 9.114, 23.918], [2.431, 8.003, 19.711], [9.28, 4.223, 18.207], [9.291, 0.061, 22.402], [5.622, 3.976, 16.317], [7.538, 6.718, 21.905], [2.321, 4.187, 18.705], [0.8, 0.205, 15.42], [9.621, 1.894, 11.505], [0.347, 3.729, 14.508], [7.295, 0.536, 15.345], [1.151, 6.79, 15.977], [4.138, 2.294, 15.689], [7.595, 3.032, 18.14], [7.376, 4.486, 14.894], [9.31, 2.885, 19.941], [8.683, 7.572, 15.504], [4.407, 7.476, 15.727], [3.982, 5.436, 18.254]]}, "structure_after_r2SCAN": {"cell_angstrom": [10.5, 10.5, 29.0], "elements": "O O Si Si Si Si O Si O O O Si O O O O O O O O Si Si Si Si O O O O O O O Si O O O O O O Si O Si O O O Si Si Si Si O O Si Si Si O O O Si O O O O O O Si Si Si O O O O O O Hf O O O Hf O Hf O O Hf Hf O Hf O O O O Hf O Hf Hf O O O O O O O O O O O O O O O O Hf O O Hf Hf O Hf O O O O Hf Hf Hf O Hf Hf Hf Hf O O O O O O Hf O O O O Hf Hf O O Hf Tl O Tl Tl Tl Tl O Tl O Tl Tl O", "tags": "010000111110011101010010010000100010011011011011111011111011000100110000112111222221222122211122112221212111111212222112121212211211222112112121111111111111", "positions_angstrom": [[1.488, 1.186, 6.868], [3.626, 1.498, 9.727], [5.208, 3.607, 6.212], [2.001, 6.512, 8.433], [0.108, 1.765, 7.562], [2.524, 10.424, 6.642], [10.168, 5.608, 11.863], [8.12, 1.412, 11.669], [3.172, 3.188, 11.589], [3.936, 0.58, 12.168], [5.382, 4.462, 12.194], [10.142, 4.735, 7.862], [2.964, 9.984, 8.161], [9.884, 10.1, 10.156], [4.748, 9.637, 10.14], [8.066, 0.24, 12.772], [0.076, 7.246, 5.068], [5.874, 9.302, 12.606], [6.92, 10.474, 6.081], [7.6, 8.878, 10.951], [5.449, 0.636, 6.414], [6.545, 5.991, 6.354], [3.966, 4.611, 11.393], [3.738, 6.014, 6.077], [5.057, 3.62, 7.828], [6.537, 3.724, 9.852], [7.717, 6.801, 5.598], [5.443, 2.107, 5.735], [2.614, 6.814, 5.244], [1.752, 9.341, 5.71], [2.341, 7.177, 9.848], [5.653, 4.68, 8.892], [9.348, 0.839, 7.053], [1.266, 7.563, 7.437], [7.458, 8.668, 14.307], [9.539, 5.99, 7.042], [3.376, 6.123, 7.662], [3.55, 8.377, 12.006], [9.158, 5.537, 10.545], [9.103, 8.836, 6.183], [4.582, 9.607, 11.758], [0.307, 1.826, 9.144], [10.342, 3.314, 7.082], [9.165, 8.19, 12.666], [6.755, 4.056, 11.418], [9.23, 7.217, 5.998], [3.06, 1.597, 11.232], [7.599, 9.123, 12.692], [4.419, 5.104, 9.898], [9.257, 4.571, 9.251], [0.12, 1.018, 10.524], [4.172, 0.146, 9.04], [2.543, 7.263, 11.447], [7.308, 2.731, 12.153], [9.522, 7.113, 10.189], [1.129, 7.746, 12.062], [10.114, 7.299, 11.746], [7.96, 9.428, 8.278], [1.556, 0.98, 11.273], [7.639, 0.852, 10.213], [6.523, 4.466, 5.786], [3.907, 4.44, 5.649], [3.986, 0.092, 5.895], [8.24, 9.842, 9.85], [1.427, 7.761, 5.82], [8.323, 10.082, 6.851], [7.734, 5.332, 11.312], [3.027, 5.794, 11.984], [5.176, 6.732, 5.887], [1.083, 5.178, 8.473], [6.45, 5.825, 8.004], [5.37, 0.556, 8.034], [8.571, 1.992, 19.302], [6.765, 3.022, 19.359], [8.6, 4.438, 21.635], [1.17, 8.649, 18.323], [6.919, 9.68, 18.32], [10.369, 6.074, 19.643], [8.6, 8.219, 23.014], [1.605, 6.972, 21.432], [5.1, 4.444, 21.644], [6.851, 5.554, 21.918], [5.098, 8.222, 23.02], [8.826, 8.606, 18.15], [6.85, 0.31, 21.926], [1.6, 4.443, 21.644], [10.35, 1.673, 23.406], [4.84, 3.082, 17.64], [3.349, 1.678, 23.414], [5.1, 2.974, 23.038], [6.85, 1.675, 23.404], [1.751, 7.047, 19.308], [8.479, 6.991, 19.315], [3.348, 3.081, 19.712], [3.35, 9.37, 23.451], [3.35, 4.122, 23.457], [8.408, 0.607, 17.76], [1.656, 0.667, 17.758], [10.346, 4.118, 23.456], [1.603, 9.697, 21.634], [5.092, 1.724, 21.451], [6.856, 8.308, 19.778], [3.349, 6.927, 23.397], [5.098, 0.31, 17.922], [8.599, 1.72, 21.449], [1.69, 3.354, 17.738], [1.829, 5.867, 17.712], [6.854, 5.759, 19.727], [8.509, 5.77, 17.724], [6.83, 4.413, 17.796], [5.71, 8.266, 17.546], [5.088, 6.973, 21.434], [10.302, 10.041, 17.846], [1.602, 8.22, 23.019], [6.852, 9.366, 23.446], [3.35, 0.316, 21.932], [8.6, 9.693, 21.628], [3.035, 9.336, 16.099], [10.289, 10.203, 15.87], [5.098, 9.697, 21.634], [3.251, 9.82, 18.01], [1.6, 2.973, 23.038], [5.053, 1.844, 19.303], [10.351, 6.923, 23.386], [1.584, 1.992, 19.329], [10.35, 5.554, 21.918], [3.35, 5.56, 21.923], [5.221, 7.107, 19.204], [6.841, 0.558, 19.835], [6.853, 4.12, 23.457], [10.362, 4.357, 15.879], [3.288, 0.556, 19.779], [6.848, 6.926, 23.384], [1.602, 1.725, 21.451], [8.6, 2.971, 23.034], [3.384, 5.775, 19.811], [10.315, 0.576, 19.698], [10.349, 9.363, 23.444], [3.503, 8.23, 19.216], [10.306, 4.482, 17.834], [10.352, 0.31, 21.927], [6.696, 4.141, 15.879], [8.598, 6.966, 21.43], [3.385, 4.43, 18.237], [1.924, 0.632, 15.083], [9.674, 1.882, 11.521], [1.823, 4.024, 14.833], [8.873, 1.632, 15.335], [2.262, 7.253, 15.433], [5.295, 2.405, 15.239], [8.656, 3.252, 17.703], [8.456, 4.937, 14.458], [10.356, 3.137, 19.501], [9.502, 7.935, 15.228], [5.521, 7.64, 15.005], [5.057, 5.638, 17.813]]}, "run_times": ["melt and quench of 2 cells with the learned potential PET-MAD, 64 runs (156 atoms): 1,839 to 5,260 s each on 4 vCPUs (AMD EPYC, Intel Xeon).", "r²SCAN relaxation, 122 runs (156 atoms): 89 to 1,435 s each on 16 vCPUs (AMD EPYC, Intel Xeon).", "HSE06 single point, 4 runs (156 atoms): 441 to 870 s each on 16 vCPUs (AMD EPYC, Intel Xeon)."]}